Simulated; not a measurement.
{"formula": "CuZn2GaSe4", "space_group": "I-42m", "property": "point defect", "of": {"defect": "Tb on Cu's site"}, "method": {"name": "r²SCAN supercell at one k-point, searched from several starting structures in PBEsol, corrected for its size, and set against HSE06's band edges, with the 4f electrons of Tb held in the core, as many as Tb³⁺ has", "program": "VASP 6.6.1, with our DFT code for the band edges and the permittivity, and pydefect 0.10.1 for the correction", "known_error": "This sort of defect wasn't checked systematically, but donors' levels deeper than 0.1 eV were 0.4 eV from measured ones on average, and anion vacancies' 0.6 eV; any level at which the 4f shell of Tb gains or loses an electron is missing, and so is any charge that needs one; formation energies were 0.5 eV off for Schottky and Frenkel pairs, nearly all in halides, and a like calculation of neutral oxygen vacancies was 0.8 eV off."}, "notes": ["Charges from +2 to −2 were calculated, in a supercell of 48 atoms whose images lie 10.5 Å apart. There, at one mean-value k-point, away from Γ, VASP relaxed 16 defect structures with PBEsol, and then, with r²SCAN, the best at each charge that the defect held. A relaxation stops, often at its first step in the second functional, once it is predicted to gain under 4 meV more in the first or 8 meV in the second, and that gain is counted. One that runs out of steps may have up to 50 meV left. The size correction (after Kumagai and Oba) uses a static permittivity of 10.3 to 10.5 by axis.", "Only the nearest neighbours are listed, so longer bonds may be left out.", "The remaining notes are on the crystal's structure and ground state.", "r²SCAN puts Cu's and Ag's filled d levels too high, so such a compound's gap is typically 0.6 to 1.1 eV too narrow, and can close."], "caution": "Some of these results are doubtful; see the notes after them.", "structure": {"cell": {"a": 5.641, "c": 11.197}, "sites": [["Cu", "2a", 0, 0, 0], ["Zn", "4d", 0, 0.5, 0.25], ["Ga", "2b", 0, 0, 0.5], ["Se", "8i", 0.2492, 0.2492, 0.1226]], "relaxed_in": "r²SCAN", "starting_structure": "a calculated one from the Materials Project"}, "values": {"stable_charges": null, "transition_levels": null, "formation_energy_with_fermi_level_at_valence_band_top_eV": null, "formation_energy_with_fermi_level_in_mid_gap_eV": null}, "ground_state": {"method": "r²SCAN", "program": "our DFT code", "energy_above_hull_meV_per_atom": 4, "magnetic_order": "none"}, "notes_on_the_results": {"notes": ["The band edges are HSE06's, by our DFT code, 1.8 eV apart. Aligned by the mean electrostatic potential, HSE06's valence-band top lies 0.55 eV below r²SCAN's, and its conduction-band bottom 0.22 eV above r²SCAN's, whose gap is 1.04 eV with the supercell's settings. Unless it is said below, a deep level stays put while those edges move, so its depth changes by that edge's shift.", "The defect's levels aren't settled, since at a charge of −2 the whole cell rearranged. Started from the same rearrangement, the perfect supercell gains nothing that matters in PBEsol, so the rearrangement is the defect's own, and reaches too far for this cell.", "The study goes on without counting those runs of the defect, so none of the numbers below is settled. That leaves no calculated state at a charge of −2, though one there may be stable. It may lie far lower, so any formation energy below may be far too high, and any charge beyond those that were calculated is a guess. As the Fermi level rises through the gap, the defect's charge goes from +2 to 0. (+2/0) lies 1.57 eV above the valence-band top and 0.23 eV below the conduction-band bottom. It takes more than one electron at once (negative U), and there the charge +1 lies 0.17 eV higher by a hydrogen-like estimate.", "At a charge of +2, it has 4 Se at 2.72 Å, where Cu had 4 Se at 2.42 Å. At a charge of 0, it has 4 Se at 2.65 to 2.92 Å and 1 Ga at 2.88 Å, where Cu had 4 Se at 2.42 Å, and lies 0.5 Å off the site, and one Ga atom has moved 0.8 Å towards the defect's site.", "Formation energy, not settled: 2.40 eV with the Fermi level in mid-gap (0.60 eV at the valence-band top and 3.73 eV at the conduction-band bottom), under the conditions of growth that favour the defect most, with chemical potentials, counted from the elements at 0 K, of −4.16 eV for Tb and 0.00 eV for Cu, in equilibrium with elemental Cu, solid ZnSe from the Materials Project, solid CuGaSe₂ from the Materials Project, solid Tb₂Se₃ (structure by analogy) and solid ZnGa₂Se₄ from the Materials Project. These energies put the crystal 4 meV per atom above its competing phases of other formulas, which is within the functional's error, so it is taken as level with them, which narrows the chemical potentials' range or fixes them.", "At a charge of −2 at least one starting structure didn't settle, or rearranged the whole cell, and is left out. The 4f electrons of Tb are held in the core, so any band edge, level or trapping that they would bring is left out.", "These further numbers aren't settled. A state at a charge of −2 isn't counted, since the whole cell rearranged. If it is counted, then by r²SCAN's own states, at +2, +1, 0, −1 and −2, the uncounted state at a charge of −2 misses being stable by 0.84 eV."]}, "run_times": {"this_property": ["Our DFT code, r²SCAN single point (8 atoms, 75 k-points): 8 s on 4 vCPUs (Intel Xeon 6975P-C).", "Our DFT code, HSE06 single point (8 atoms, 75 k-points): 33 s on 16 vCPUs (AMD EPYC).", "Our DFT code, r²SCAN single point with band energies (8 atoms, 5×5×5 k-mesh, bands at 4 k-points): 11 s on 4 vCPUs (AMD EPYC).", "Our DFT code, r²SCAN DFPT Γ-point phonons, permittivity and Born charges with their ground state (8 atoms, 147 k-points, 8×8×8 k-mesh for the density and further k-points of its own for the field's response): 67 s on 16 vCPUs (AMD EPYC).", "pydefect, finite-size charge corrections, 19 runs: 2 to 5 s each on 4 vCPUs (AMD EPYC), summing to 47 s.", "Its runs, timed or not, include those on the perfect crystal, and any on an element, but not those behind its hull of competing phases."]}}